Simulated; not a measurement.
{"material": "BiOI on WSi₂N₄", "family": "stacked monolayers of unlike semiconductors", "design": {"first": "WSi2N4", "second": "BiOI"}, "what": "The band offsets of one monolayer on another. The barrier for an electron is the second sheet's conduction edge less the first's, and for a hole the first's valence edge less the second's. Where a sheet's two faces are of different elements, the one named last faces the other sheet. A polar sheet's free structure may be given either way up. No sheet's stability was tested. Structures are Cartesian, in Å.", "method": "Each free sheet is relaxed in r²SCAN+rVV10 within its structure type, after a rough relaxation in PBEsol. Its band edges against the vacuum are HSE06's, with r²SCAN's shift by spin–orbit coupling. A slightly strained common cell, relaxed in r²SCAN+rVV10, adds the dipole that joining makes. It stands for a twisted or incommensurate stack, on which the spacing and binding depend. The sheets' mixing of states and screening of each other are left out, as are excitons, and an alloy is one ordered cell. All is in VASP, without spin polarisation.", "check_against_measurements": {"summary": "No barrier for electrons was scored against a measurement in this family. Five between dichalcogenides of Mo, W or Pt were missed by 0.07 eV on average (Baranowski 2017, Li 2021, Catanzaro 2023, Zhao 2024, Zhang 2025). The one that was found for another sheet, from MoS₂ into BN, is converted from two measurements for holes that disagree (Xing 2020, Huberich 2026), and the calculation is 1.3 eV under their mean. The barrier for holes failed its check, mostly through doubtful measurements that it missed by up to 2.8 eV, as from WSe₂ into SnS₂ (Zribi 2019). It was 0.4 to 0.5 eV too small into BN from three dichalcogenides (Ulstrup 2019, Sushko 2020, Magorrian 2022), and 0.4 too large from MoSe₂ into PbI₂ (Xiao 2020). From WS₂ into GaS it is 0.97 eV, against 0.58 for stoichiometric GaS and 0.92 for a sulphur-poor film (Lu 2021). The least change below is a guess from those misses. No binding energy was checked.", "properties": {"barrier for electrons": {"bar": "unchecked", "least_change_taken_as_resolved": "0.6 eV"}}, "failed": {"barrier for holes": "an error in a change of 1.12 eV, against a bar of 0.35 and 1.07 for predicting no change, mostly through three doubtful measurements among nine"}}, "first": {"name": "WSi2N4", "formula": "WSi2N4", "structure_type": "seven planes, like MoSi₂N₄", "edges_against_the_facing_vacuum_eV": {"r2SCAN": {"valence": -5.199, "conduction": -2.913}, "HSE06": {"valence": -5.583, "conduction": -2.824}, "HSE06_with_spin_orbit_shift": {"valence": -5.598, "conduction": -2.868}}, "edges_in_this_cell's_zone": ["Γ", "K"], "gap_eV": 2.73, "least_direct_gap_eV": 2.76, "vacuum_rise_from_far_to_facing_side_eV": 0.0, "before_relaxing": {"symbols": ["N", "Si", "N", "W", "N", "Si", "N"], "cell": [[2.9484, 0.0, 0.0], [-1.4742, 2.553389, 0.0], [0.0, 0.0, 21.318539]], "positions": [[1.4742, 0.85113, 7.0], [0.0, 1.70226, 7.643982], [0.0, 1.70226, 9.463982], [0.0, 0.0, 10.659269], [0.0, 1.70226, 11.854557], [0.0, 1.70226, 13.674557], [1.4742, 0.85113, 14.318539]]}, "relaxed": {"symbols": ["N", "Si", "N", "W", "N", "Si", "N"], "cell": [[2.895136, 0.0, 0.0], [-1.447568, 2.507261, 0.0], [0.0, 0.0, 20.969224]], "positions": [[1.447568, 0.835754, 7.0], [0.0, 1.671507, 7.492922], [0.0, 1.671507, 9.227917], [0.0, -0.0, 10.484612], [0.0, 1.671507, 11.741307], [0.0, 1.671507, 13.476302], [1.447568, 0.835754, 13.969224]]}}, "second": {"name": "BiOI", "formula": "BiOI", "structure_type": "square, like PbFCl", "edges_against_the_facing_vacuum_eV": {"r2SCAN": {"valence": -6.579, "conduction": -4.633}, "HSE06": {"valence": -6.897, "conduction": -4.55}, "HSE06_with_spin_orbit_shift": {"valence": -6.764, "conduction": -4.75}}, "edges_in_this_cell's_zone": ["0.72 Å⁻¹ from Γ", "Γ"], "gap_eV": 2.015, "least_direct_gap_eV": 2.223, "vacuum_rise_from_far_to_facing_side_eV": 0.0, "before_relaxing": {"symbols": ["I", "Bi", "O", "O", "Bi", "I"], "cell": [[3.876, 0.0, 0.0], [0.0, 3.876, 0.0], [0.0, 0.0, 19.9368]], "positions": [[0.0, 1.938, 7.0], [1.938, 0.0, 8.76], [0.0, 0.0, 9.9684], [1.938, 1.938, 9.9684], [0.0, 1.938, 11.1768], [1.938, 0.0, 12.9368]]}, "relaxed": {"symbols": ["I", "Bi", "O", "O", "Bi", "I"], "cell": [[3.985618, 0.0, 0.0], [0.0, 3.985618, 0.0], [0.0, 0.0, 20.15676]], "positions": [[0.0, 1.992809, 7.0], [1.992809, 0.0, 8.855105], [0.0, 0.0, 10.07838], [1.992809, 1.992809, 10.07838], [0.0, 1.992809, 11.301655], [1.992809, 0.0, 13.15676]]}}, "alignment": "type II, with electrons in BiOI and holes in WSi₂N₄, 0.90 eV apart", "barriers_from_first_into_second_eV": {"electron": -1.827, "hole": 1.112}, "stack": {"principal_strains": [[0.0152, -0.0043], [0.0044, -0.0145]], "spacing_A": 3.521, "rigid_binding_meV_per_A2": 15.59, "rise_of_second_sheet_by_the_dipole_eV": 0.054, "before_relaxing": {"symbols": ["N", "Si", "N", "W", "N", "Si", "N", "N", "Si", "N", "W", "N", "Si", "N", "N", "Si", "N", "W", "N", "Si", "N", "N", "Si", "N", "W", "N", "Si", "N", "N", "Si", "N", "W", "N", "Si", "N", "N", "Si", "N", "W", "N", "Si", "N", "N", "Si", "N", "W", "N", "Si", "N", "N", "Si", "N", "W", "N", "Si", "N", "N", "Si", "N", "W", "N", "Si", "N", "N", "Si", "N", "W", "N", "Si", "N", "N", "Si", "N", "W", "N", "Si", "N", "N", "Si", "N", "W", "N", "Si", "N", "N", "Si", "N", "W", "N", "Si", "N", "N", "Si", "N", "W", "N", "Si", "N", "N", "Si", "N", "W", "N", "Si", "N", "I", "Bi", "O", "O", "Bi", "I", "I", "Bi", "O", "O", "Bi", "I", "I", "Bi", "O", "O", "Bi", "I", "I", "Bi", "O", "O", "Bi", "I", "I", "Bi", "O", "O", "Bi", "I", "I", "Bi", "O", "O", "Bi", "I", "I", "Bi", "O", "O", "Bi", "I"], "cell": [[8.79949, 0.0, 0.0], [1.617017, 12.507527, 0.0], [0.0, 0.0, 30.455984]], "positions": [[7.403111, 5.836846, 7.0], [7.383054, 4.169176, 7.492922], [7.383054, 4.169176, 9.227917], [8.859664, 5.003011, 10.484612], [7.383054, 4.169176, 11.741307], [7.383054, 4.169176, 13.476302], [7.403111, 5.836846, 13.969224], [5.906443, 3.33534, 7.0], [5.886385, 1.66767, 7.492922], [5.886385, 1.66767, 9.227917], [7.362996, 2.501505, 10.484612], [5.886385, 1.66767, 11.741307], [5.886385, 1.66767, 13.476302], [5.906443, 3.33534, 13.969224], [4.409774, 0.833835, 7.0], [6.006734, 11.673692, 7.492922], [6.006734, 11.673692, 9.227917], [5.866327, 0.0, 10.484612], [6.006734, 11.673692, 11.741307], [6.006734, 11.673692, 13.476302], [4.409774, 0.833835, 13.969224], [7.463286, 10.839856, 7.0], [7.443228, 9.172186, 7.492922], [7.443228, 9.172186, 9.227917], [8.919839, 10.006021, 10.484612], [7.443228, 9.172186, 11.741307], [7.443228, 9.172186, 13.476302], [7.463286, 10.839856, 13.969224], [5.966617, 8.338351, 7.0], [5.946559, 6.670681, 7.492922], [5.946559, 6.670681, 9.227917], [7.42317, 7.504516, 10.484612], [5.946559, 6.670681, 11.741307], [5.946559, 6.670681, 13.476302], [5.966617, 8.338351, 13.969224], [4.469948, 5.836846, 7.0], [4.449891, 4.169176, 7.492922], [4.449891, 4.169176, 9.227917], [5.926501, 5.003011, 10.484612], [4.449891, 4.169176, 11.741307], [4.449891, 4.169176, 13.476302], [4.469948, 5.836846, 13.969224], [2.973279, 3.33534, 7.0], [2.953222, 1.66767, 7.492922], [2.953222, 1.66767, 9.227917], [4.429832, 2.501505, 10.484612], [2.953222, 1.66767, 11.741307], [2.953222, 1.66767, 13.476302], [2.973279, 3.33534, 13.969224], [1.47661, 0.833835, 7.0], [3.07357, 11.673692, 7.492922], [3.07357, 11.673692, 9.227917], [2.933163, 0.0, 10.484612], [3.07357, 11.673692, 11.741307], [3.07357, 11.673692, 13.476302], [1.47661, 0.833835, 13.969224], [4.530122, 10.839856, 7.0], [4.510065, 9.172186, 7.492922], [4.510065, 9.172186, 9.227917], [5.986675, 10.006021, 10.484612], [4.510065, 9.172186, 11.741307], [4.510065, 9.172186, 13.476302], [4.530122, 10.839856, 13.969224], [3.033453, 8.338351, 7.0], [3.013396, 6.670681, 7.492922], [3.013396, 6.670681, 9.227917], [4.490006, 7.504516, 10.484612], [3.013396, 6.670681, 11.741307], [3.013396, 6.670681, 13.476302], [3.033453, 8.338351, 13.969224], [1.536785, 5.836846, 7.0], [1.516727, 4.169176, 7.492922], [1.516727, 4.169176, 9.227917], [2.993338, 5.003011, 10.484612], [1.516727, 4.169176, 11.741307], [1.516727, 4.169176, 13.476302], [1.536785, 5.836846, 13.969224], [8.839606, 3.33534, 7.0], [8.819548, 1.66767, 7.492922], [8.819548, 1.66767, 9.227917], [1.496669, 2.501505, 10.484612], [8.819548, 1.66767, 11.741307], [8.819548, 1.66767, 13.476302], [8.839606, 3.33534, 13.969224], [7.342937, 0.833835, 7.0], [8.939897, 11.673692, 7.492922], [8.939897, 11.673692, 9.227917], [0.0, 0.0, 10.484612], [8.939897, 11.673692, 11.741307], [8.939897, 11.673692, 13.476302], [7.342937, 0.833835, 13.969224], [1.596959, 10.839856, 7.0], [1.576901, 9.172186, 7.492922], [1.576901, 9.172186, 9.227917], [3.053512, 10.006021, 10.484612], [1.576901, 9.172186, 11.741307], [1.576901, 9.172186, 13.476302], [1.596959, 10.839856, 13.969224], [8.89978, 8.338351, 7.0], [8.879723, 6.670681, 7.492922], [8.879723, 6.670681, 9.227917], [1.556843, 7.504516, 10.484612], [8.879723, 6.670681, 11.741307], [8.879723, 6.670681, 13.476302], [8.89978, 8.338351, 13.969224], [8.147895, 7.317158, 23.455984], [7.237329, 9.997342, 21.600879], [9.007432, 9.103948, 20.377604], [6.377791, 8.210553, 20.377604], [8.147895, 7.317158, 19.154329], [7.237329, 9.997342, 17.299224], [6.42882, 3.743579, 23.455984], [5.518254, 6.423763, 21.600879], [7.288357, 5.530369, 20.377604], [4.658716, 4.636974, 20.377604], [6.42882, 3.743579, 19.154329], [5.518254, 6.423763, 17.299224], [4.709745, 0.17, 23.455984], [3.799179, 2.850184, 21.600879], [5.569283, 1.95679, 20.377604], [2.939641, 1.063395, 20.377604], [4.709745, 0.17, 19.154329], [3.799179, 2.850184, 17.299224], [4.607687, 9.103948, 23.455984], [3.697121, 11.784132, 21.600879], [5.467225, 10.890737, 20.377604], [2.837584, 9.997342, 20.377604], [4.607687, 9.103948, 19.154329], [3.697121, 11.784132, 17.299224], [2.888612, 5.530369, 23.455984], [1.978046, 8.210553, 21.600879], [3.74815, 7.317158, 20.377604], [1.118509, 6.423763, 20.377604], [2.888612, 5.530369, 19.154329], [1.978046, 8.210553, 17.299224], [1.169537, 1.95679, 23.455984], [9.058461, 4.636974, 21.600879], [2.029075, 3.743579, 20.377604], [8.198924, 2.850184, 20.377604], [1.169537, 1.95679, 19.154329], [9.058461, 4.636974, 17.299224], [9.86697, 10.890737, 23.455984], [7.339386, 1.063395, 21.600879], [0.31, 0.17, 20.377604], [8.096866, 11.784132, 20.377604], [9.86697, 10.890737, 19.154329], [7.339386, 1.063395, 17.299224]]}, "relaxed": {"symbols": ["N", "Si", "N", "W", "N", "Si", "N", "N", "Si", "N", "W", "N", "Si", "N", "N", "Si", "N", "W", "N", "Si", "N", "N", "Si", "N", "W", "N", "Si", "N", "N", "Si", "N", "W", "N", "Si", "N", "N", "Si", "N", "W", "N", "Si", "N", "N", "Si", "N", "W", "N", "Si", "N", "N", "Si", "N", "W", "N", "Si", "N", "N", "Si", "N", "W", "N", "Si", "N", "N", "Si", "N", "W", "N", "Si", "N", "N", "Si", "N", "W", "N", "Si", "N", "N", "Si", "N", "W", "N", "Si", "N", "N", "Si", "N", "W", "N", "Si", "N", "N", "Si", "N", "W", "N", "Si", "N", "N", "Si", "N", "W", "N", "Si", "N", "I", "Bi", "O", "O", "Bi", "I", "I", "Bi", "O", "O", "Bi", "I", "I", "Bi", "O", "O", "Bi", "I", "I", "Bi", "O", "O", "Bi", "I", "I", "Bi", "O", "O", "Bi", "I", "I", "Bi", "O", "O", "Bi", "I", "I", "Bi", "O", "O", "Bi", "I"], "cell": [[8.79949, 0.0, 0.0], [1.617017, 12.507527, 0.0], [0.0, 0.0, 30.645062]], "positions": [[7.408275, 5.844492, 7.000275], [7.383457, 4.169259, 7.488291], [7.379822, 4.165398, 9.22468], [8.853969, 4.996318, 10.477911], [7.379182, 4.165562, 11.731575], [7.383067, 4.168454, 13.467748], [7.409006, 5.843707, 13.954332], [5.912349, 3.343222, 7.000854], [5.88531, 1.667682, 7.488212], [5.883584, 1.663771, 9.224996], [7.357786, 2.494986, 10.477975], [5.881978, 1.664735, 11.731019], [5.885704, 1.667157, 13.466609], [5.912384, 3.342258, 13.956633], [4.414556, 0.841401, 7.001435], [6.006273, 11.673371, 7.488222], [6.003842, 11.669854, 9.22469], [5.861584, -0.006531, 10.477964], [6.003817, 11.670334, 11.729577], [6.006584, 11.673375, 13.465108], [4.415063, 0.840346, 13.957046], [7.468791, 10.847083, 7.000294], [7.444219, 9.17149, 7.488469], [7.440048, 9.167944, 9.224891], [8.914862, 9.998519, 10.477649], [7.440296, 9.167703, 11.731144], [7.443723, 9.172102, 13.467476], [7.46975, 10.849417, 13.944818], [5.973318, 8.345776, 7.000298], [5.94612, 6.670451, 7.488146], [5.943979, 6.666896, 9.224848], [7.418213, 7.496863, 10.478695], [5.94361, 6.666937, 11.731816], [5.946144, 6.669821, 13.468431], [5.972373, 8.345864, 13.953655], [4.475119, 5.84449, 7.00009], [4.450241, 4.169279, 7.488276], [4.446694, 4.165481, 9.224585], [5.921047, 4.996294, 10.478116], [4.447174, 4.164992, 11.730709], [4.449691, 4.16832, 13.466567], [4.473746, 5.842865, 13.950112], [2.979177, 3.343214, 7.000281], [2.952133, 1.667703, 7.488197], [2.950381, 1.663711, 9.225001], [4.42464, 2.494859, 10.477853], [2.950528, 1.663148, 11.731601], [2.952506, 1.667202, 13.467498], [2.977273, 3.343517, 13.946147], [1.481378, 0.841385, 7.001385], [3.073173, 11.673383, 7.48833], [3.070804, 11.669693, 9.224878], [2.928168, -0.00672, 10.4782], [3.070439, 11.669585, 11.732187], [3.073288, 11.672885, 13.469248], [1.481367, 0.841907, 13.954208], [4.535629, 10.847126, 7.000149], [4.511046, 9.171509, 7.488301], [4.506955, 9.168155, 9.224666], [5.981874, 9.998941, 10.477649], [4.508068, 9.167842, 11.729482], [4.511613, 9.171632, 13.46452], [4.537414, 10.845654, 13.949162], [3.040144, 8.345786, 7.0], [3.012976, 6.670479, 7.488041], [3.010708, 6.666904, 9.224692], [4.485169, 7.496807, 10.478092], [3.010241, 6.66686, 11.729906], [3.013275, 6.66994, 13.465106], [3.041759, 8.345588, 13.947424], [1.542009, 5.844449, 7.000582], [1.517095, 4.169228, 7.488228], [1.513473, 4.165411, 9.224551], [2.987779, 4.996145, 10.477875], [1.512311, 4.166317, 11.730399], [1.515847, 4.169102, 13.466014], [1.543051, 5.844562, 13.954169], [8.845485, 3.343231, 7.000193], [8.818449, 1.667719, 7.488121], [8.816762, 1.663814, 9.224788], [1.491777, 2.495049, 10.477889], [8.817345, 1.6639, 11.729047], [8.819542, 1.66684, 13.463804], [8.844984, 3.340514, 13.949616], [7.347692, 0.841405, 7.00118], [8.939417, 11.673406, 7.488276], [8.936991, 11.66975, 9.224624], [-0.004521, -0.00679, 10.477636], [8.938416, 11.668564, 11.728282], [8.940094, 11.672805, 13.462905], [7.34874, 0.840158, 13.939915], [1.602487, 10.847099, 7.0009], [1.57795, 9.171459, 7.48852], [1.573943, 9.168107, 9.224972], [3.048466, 9.9988, 10.478376], [1.573682, 9.168393, 11.731929], [1.577542, 9.17175, 13.468638], [1.601861, 10.847001, 13.957451], [8.9065, 8.345782, 7.000647], [8.879283, 6.670443, 7.4882], [8.877032, 6.66698, 9.224863], [1.55191, 7.497109, 10.478408], [8.877106, 6.666846, 11.731608], [8.879629, 6.670026, 13.467798], [8.905051, 8.345387, 13.954555], [8.148027, 7.317325, 23.644766], [7.237211, 9.9975, 21.788269], [9.008156, 9.10512, 20.558941], [6.377268, 8.211546, 20.55841], [8.147768, 7.317826, 19.324935], [7.23591, 9.993492, 17.472372], [6.428501, 3.743546, 23.64468], [5.518717, 6.424323, 21.788208], [7.288195, 5.529962, 20.558467], [4.658225, 4.637323, 20.556148], [6.428853, 3.743202, 19.326479], [5.521202, 6.425613, 17.470646], [4.709865, 0.17033, 23.644719], [3.799159, 2.85096, 21.788289], [5.569037, 1.957337, 20.557451], [2.939452, 1.063954, 20.557642], [4.709529, 0.171753, 19.327592], [3.802252, 2.848631, 17.472323], [4.607456, 9.104217, 23.645062], [3.696855, 11.784216, 21.788687], [5.466774, 10.891059, 20.556615], [2.836715, 9.998131, 20.557662], [4.608669, 9.104216, 19.326615], [3.695465, 11.784915, 17.471852], [2.888636, 5.530327, 23.644911], [1.977677, 8.21082, 21.788776], [3.747722, 7.317572, 20.557588], [1.119631, 6.42382, 20.558266], [2.88754, 5.530555, 19.327369], [1.974626, 8.210215, 17.471231], [1.169401, 1.956956, 23.644862], [9.058372, 4.637944, 21.788633], [2.028586, 3.744371, 20.557365], [8.199662, 2.850751, 20.558679], [1.168879, 1.956489, 19.326641], [9.058283, 4.639277, 17.469732], [9.867027, 10.890886, 23.644979], [7.33963, 1.064042, 21.788199], [0.310515, 0.170465, 20.557988], [8.096751, 11.784072, 20.557321], [9.867421, 10.890512, 19.327435], [7.339514, 1.065394, 17.475879]]}}, "run_times": ["r²SCAN+rVV10 relaxation of a free sheet in VASP, on 11×11 k-points (7 atoms): 219 s on 16 vCPUs (AMD EPYC).", "r²SCAN and HSE06 bands of a free sheet in VASP, on 18×18 k-points (7 atoms): 476 s on 16 vCPUs (Intel Xeon).", "r²SCAN bands of a free sheet with spin–orbit coupling in VASP, on 36×36 k-points (7 atoms): 925 s on 16 vCPUs (AMD EPYC).", "r²SCAN+rVV10 relaxation of a free sheet in VASP, on 8×8 k-points (6 atoms): 801 s on 16 vCPUs (AMD EPYC).", "r²SCAN and HSE06 bands of a free sheet in VASP, on 12×12 k-points (6 atoms): 904 s on 16 vCPUs (AMD EPYC).", "r²SCAN bands of a free sheet with spin–orbit coupling in VASP, on 24×24 k-points (6 atoms): 662 s on 16 vCPUs (AMD EPYC).", "r²SCAN+rVV10 search for the stack's spacing in VASP, on 3×2 k-points (147 atoms): 1,808 s on 60 vCPUs (Intel Xeon).", "r²SCAN+rVV10 relaxation of the stack in VASP, on 3×2 k-points (147 atoms): 2,318 s on 60 vCPUs (Intel Xeon).", "r²SCAN+rVV10 energy and dipole of the stack in VASP, on 3×2 k-points (147 atoms): 1,155 s on 60 vCPUs (Intel Xeon).", "r²SCAN+rVV10 energy and dipole of the stack's lower sheet in VASP, on 3×2 k-points (105 atoms): 774 s on 60 vCPUs (Intel Xeon).", "r²SCAN+rVV10 energy and dipole of the stack's upper sheet in VASP, on 3×2 k-points (42 atoms): 529 s on 60 vCPUs (AMD EPYC)."]}